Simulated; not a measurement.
{"formula": "GaCr4S8", "space_group": "F-43m", "property": "relaxed structure and formation energy", "method": {"name": "r²SCAN", "program": "dft", "known_error": "On magnetic metals in our tests, it missed measured formation enthalpies by 0.08 eV per atom and volumes by 2% on average. Its competing phases and elements may have used any of our builds. Put on one zero, their energies agreed within 0.13 meV per atom in nine of ten, but about one magnetic run in fifty ended in another state."}, "notes": ["A learned potential took the relaxation's first steps, and DFT finished it. No distortion of lower symmetry was looked for, except any that an order of spins or orbitals brings, so the crystal may be unstable against one.", "The hull is built from a list of measured and predicted phases of these elements, in the same method. Most of those were relaxed by a learned potential and then loosely by DFT, which in a few left the potential's cell as it was.", "In our tests the cohesive energies of 22 transition metals missed by 0.4 eV per atom on average, and a compound carries its elements' errors in proportion.", "The states at the Fermi level are averaged over about 0.1 eV.", "A label such as S1 counts that element's sites, in the structure's order.", "Our list of phases has no other structure of this formula, so none was compared.", "The relaxed crystal is itself among the listed phases, one from the Materials Project.", "Without a U, r²SCAN can turn an insulating sulfide or selenide with moments into a metal, as r²SCAN did GaV₄S₈ in our tests, though most such metals had no gap in HSE06 either.", "r²SCAN can give a metal moments that are too large, or that the real one lacks, and can choose the wrong order."], "structure": {"cell": {"a": 9.879}, "sites": [["Ga", "4a", 0, 0, 0], ["Cr", "16e", 0.3825, 0.3825, 0.3825], ["S", "16e", 0.134, 0.134, 0.134], ["S", "16e", 0.6189, 0.6189, 0.6189]], "relaxed_in": "r²SCAN", "before_relaxation": {"source": "a calculated one from the Materials Project", "space_group": "F-43m", "cell": {"a": 9.874}, "sites": [["Ga", "4a", 0, 0, 0], ["Cr", "16e", 0.3826, 0.3826, 0.3826], ["S", "16e", 0.134, 0.134, 0.134], ["S", "16e", 0.6191, 0.6191, 0.6191]]}}, "values": {"formation_energy_eV_per_atom": -0.954, "energy_above_hull_meV_per_atom": 13, "cohesive_energy_eV_per_atom": 4.06, "band_gap_eV": 0.0, "states_at_fermi_level_per_eV_per_atom": 0.72, "unenhanced_sommerfeld_coefficient_mJ_per_K2_per_mol_of_atoms": 1.69, "density_g_per_cm3": 3.68, "volume_Å3_per_atom": 18.54, "magnetic_order": "ferromagnetic", "kind_of_order_is_decided_in_this_method": true, "net_moment_μB_per_formula_unit": 11.0, "dimensions_of_bonding": 3, "is_polar": false, "nearest_neighbours_Å": {"Ga–S": 2.29, "Cr–S": 2.34}, "neighbours": {"Ga": "4 S at 2.29 Å [GaS₄ tetrahedron]", "Cr": "6 S (3 at 2.34 and 3 at 2.47 Å) [CrS₆ octahedron, angles 82 to 93°]", "S1": "1 Ga at 2.29 Å and 3 Cr at 2.47 Å", "S2": "3 Cr at 2.34 Å"}, "shortest_distances_of_other_pairs_Å": {"Cr–Cr": 3.28}, "lowest_mixture_of_other_formulas": [{"formula": "Cr2S3", "space_group": "R-3", "share_of_atoms": 0.577, "formation_energy_eV_per_atom": -1.044, "structure_is_from": "the Materials Project"}, {"formula": "GaCrS3", "space_group": "Pnma", "share_of_atoms": 0.385, "formation_energy_eV_per_atom": -0.949, "structure_is_by_analogy": true}, {"formula": "S", "share_of_atoms": 0.038}], "energy_above_that_mixture_meV_per_atom": 13}, "notes_on_the_results": {"notes": ["Through its 4 S, Ga shares corners with 12 Cr. Through its 6 S, Cr shares edges with 6 Cr, and corners with 3 Ga.", "The formation energy is relative to α-Ga, antiferromagnetic bcc Cr and orthorhombic S₈.", "Its Fermi level lies less than 0.1 eV below a gap of about 0.5 eV, with 1 hole between them for every 13 atoms."]}, "run_times": {"relaxation_and_ground_state": ["r²SCAN single point, 11 runs (13 atoms): from 9 s (6×6×6 k-mesh, light settings) to 23 s (7×7×7 k-mesh, spin-polarised) on 4 vCPUs (AMD EPYC), summing to 2.8 min.", "r²SCAN single point, 9 runs (spin-polarised): from 11 s (13 atoms, 6×6×6 k-mesh, light settings) to 26 s (26 atoms, 256 k-points) on 16 vCPUs (AMD EPYC), summing to 2.3 min.", "r²SCAN relaxation, 6 runs: from 10 s (13 atoms, 6×6×6 k-mesh, 7 steps) to 28 s (26 atoms, 108 k-points, spin-polarised, 6 steps) on 16 vCPUs (AMD EPYC), summing to 92 s.", "r²SCAN single point with band energies, 2 runs (13 atoms, 8×8×8 k-mesh, spin-polarised): 11 s (bands at 2 k-points) and 18 s (bands at 45 k-points) on 16 vCPUs (AMD EPYC).", "Together these used 80 vCPU-minutes."]}}